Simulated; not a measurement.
{"formula": "WO2IBr", "space_group": "Cc", "property": "band gap", "method": {"name": "HSE06, without phonons or spin–orbit coupling, but for the values that name the coupling", "program": "dft", "known_error": "We have no test on such crystals, and in our tests on other compounds of early transition metals HSE06 was usually wider than the measured gap, mostly an edge of absorption, by 0.4 to 1.0 eV."}, "notes": ["HSE06's band edges were sought on its k-mesh, at points where the ground state's bands lie at or near their edges, and where its own levels pointed to a narrower gap. So a place that symmetry doesn't fix is usually taken from those bands, and is only rough.", "The change that spin–orbit coupling makes to the gap is from HSE06 made self-consistent with it.", "Coordinates of k are in the reciprocal axes of the conventional cell."], "structure": {"cell": {"a": 16.485, "b": 3.882, "c": 7.473, "beta": 103.08}, "sites": [["W", "4a", 0, 0.0653, 0], ["O", "4a", 0.0003, 0, 0.2502], ["O", "4a", 0.0005, 0.4821, 0.5003], ["I", "4a", 0.1665, -0.0082, 0.5831], ["Br", "4a", 0.3465, 0.5024, 0.9234]], "relaxed_in": "r²SCAN+rVV10", "starting_structure": "a calculated one from the Open Quantum Materials Database"}, "values": {"band_gap_eV": 0.99, "gap_type": "indirect", "valence_top_at": "near k = (0, 0.36, 0)", "conduction_bottom_at": "Γ", "least_direct_gap_eV": 1.03, "least_direct_gap_at": "Γ", "band_gap_with_spin_orbit_eV": 0.84, "gap_type_with_spin_orbit": "direct, or nearly so", "least_direct_gap_with_spin_orbit_eV": 0.84}, "ground_state": {"method": "r²SCAN+rVV10", "program": "dft", "energy_above_hull_meV_per_atom": 0, "band_gap_eV": 0.58, "band_gap_with_spin_orbit_eV": 0.45, "magnetic_order": "none"}, "notes_on_the_results": {"notes": ["The coupling changes the ground state's gap by at most a third, and on average narrows its direct gaps by under a third of the least one, so the bands are taken not to be inverted by it."]}, "run_times": {"this_property": ["HSE06 single point with band energies, 3 runs (10 atoms): from 35 s (36 k-points, bands at 5 k-points) to 59 s (80 k-points, bands at 5 k-points) on 16 vCPUs (Intel Xeon), summing to 2.2 min.", "HSE06 single point, 3 runs (10 atoms): from 15 s (36 k-points) to 38 s (64 k-points) on 16 vCPUs (Intel Xeon), summing to 80 s.", "HSE06+SOC single point with band energies (10 atoms, 64 k-points, bands at 1 k-point): 2.8 min on 32 vCPUs (Intel Xeon).", "Together these used 2.4 vCPU-hours."]}}